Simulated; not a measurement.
{"formula": "Sr8Ga3N8", "space_group": "C2/m", "property": "Bader charges", "method": {"name": "r²SCAN, with Bader's analysis of the density", "program": "our DFT code", "known_error": "In our tests on over 100 crystals, our DFT code's and VASP's mean charges of an element differed by 0.01 e in the median, and by about 0.3 e at most, in perchlorates, where our DFT code's match a calculation with all the electrons."}, "notes": ["Sites are numbered by element in the order of the structure's list, and are given only where an element's atoms differ by 0.05 e or more.", "A Bader charge is not an oxidation state: in a salt it's usually smaller, and in an alloy it also counts how the atoms share the space.", "Our own script averages the atoms' charges, and gives any maximum of the density on a bond between two like atoms of a non-metal or metalloid to those atoms.", "Electrons between the atoms, as in an electride, count as an atom's unless the density has a maximum there.", "The remaining notes are on the crystal's structure and ground state.", "r²SCAN can give a metal moments that are too large, or that the real one lacks, and can choose the wrong order."], "caution": "The crystal's structure or ground state is in some doubt; see the notes after the results.", "values": {"mean_charges_e": {"Sr": 1.43, "Ga": 0.91, "N": -1.77}, "charges_of_unlike_sites_e": {"Ga1": 0.58, "Ga2": 1.07, "N1": -1.69, "N2": -1.8, "N3": -1.79, "N4": -1.81}, "mean_basin_volumes_Å3": {"Sr": 19.4, "Ga": 19.1, "N": 19.8}}, "structure": {"cell": {"a": 18.931, "b": 5.345, "c": 7.645, "beta": 106.79}, "sites": [["Sr", "4i", 0.097, 0, 0.4504], ["Sr", "4i", 0.1748, 0, 0.9849], ["Sr", "4i", 0.3045, 0, 0.6876], ["Sr", "4i", 0.4646, 0, 0.2459], ["Ga", "2a", 0, 0, 0], ["Ga", "4i", 0.3108, 0, 0.2975], ["N", "4i", 0.027, 0, 0.7921], ["N", "4i", 0.2146, 0, 0.3347], ["N", "4i", 0.3205, 0, 0.0586], ["N", "4i", 0.3976, 0, 0.5015]], "relaxed_in": "r²SCAN", "starting_structure": "a calculated one from the Alexandria database"}, "ground_state": {"method": "r²SCAN", "program": "our DFT code", "energy_above_hull_meV_per_atom": 40, "magnetic_order": "ferromagnetic", "kind_of_order_is_decided_in_this_method": false}, "notes_on_the_results": {"notes": ["The remaining notes are on the crystal's structure and ground state.", "The magnetic order is undecided, since no order with opposed spins was tried."]}, "run_times": {"this_property": ["Our DFT code, r²SCAN single point with Bader charges (19 atoms, 240 k-points, spin-polarised): 55 s on 16 vCPUs (AMD EPYC)."]}}